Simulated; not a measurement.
{"formula": "NaMgBr2Cl", "space_group": "Cmcm", "property": "effective masses", "method": {"name": "r²SCAN without spin–orbit coupling or phonons, as the bare bands' conductivity masses, averaged over each edge's carriers at 300 K", "program": "The DFT code and BoltzTraP2 26.3.1", "known_error": "In our tests against HSE06 with spin–orbit coupling, r²SCAN's mean masses were 8% off for the electrons of 12 semiconductors and 13% off for the holes of nine, which were mostly too light."}, "notes": ["A carrier's mass is the harmonic mean over directions.", "The distance to the next band is the least at one k-point, among the states within 0.1 eV of the edge.", "The remaining notes are on the crystal's structure and ground state.", "The gap of a halide in r²SCAN is typically 25 to 35% too narrow, by our tests."], "structure": {"cell": {"a": 3.889, "b": 13.05, "c": 9.519}, "sites": [["Na", "4c", 0, 0.2748, 0.25], ["Mg", "4a", 0, 0, 0], ["Br", "8f", 0, 0.3653, 0.557], ["Cl", "4c", 0, 0.9304, 0.25]], "relaxed_in": "r²SCAN", "starting_structure": "a calculated one from the Alexandria database"}, "values": {"electron_mass_mₑ": 0.33, "electron_masses_by_direction_mₑ": {"along a": 0.28, "along b": 0.35, "along c": 0.36}, "electron_density_of_states_mass_mₑ": 0.32, "effective_density_of_conduction_states_at_300_K_per_cm3": 4.6e+18, "conduction_bottom_at": "Γ", "distance_to_the_next_conduction_band_eV": 1.47, "hole_mass_mₑ": 1.9, "hole_masses_by_direction_mₑ": {"along c": 1.3, "along b": 1.7, "along a": 4.2}, "hole_density_of_states_mass_mₑ": 2.9, "effective_density_of_valence_states_at_300_K_per_cm3": 1.2e+20, "valence_top_at": "Γ", "distance_to_the_next_valence_band_eV": 0.11}, "ground_state": {"method": "r²SCAN", "program": "dft", "energy_above_hull_meV_per_atom": 36, "magnetic_order": "none"}, "run_times": {"this_property": ["r²SCAN single point with band energies, 3 runs (10 atoms, 48 k-points): from 11 s (bands at 1 k-point) to 15 s (bands at 35 k-points) on 4 vCPUs (Intel Xeon), summing to 39 s.", "r²SCAN single point with band energies, 4 runs (10 atoms, 48 k-points): from 5 s (bands at 253 k-points) to 14 s (bands at 320 k-points) on 16 vCPUs, summing to 42 s.", "BoltzTraP2, band interpolation and Boltzmann transport (10 atoms, 5 bands, 590 irreducible k-points): 20 s on 4 vCPUs (Intel Xeon).", "Together these used 15 vCPU-minutes."]}}